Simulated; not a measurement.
{"material": "amorphous Hf₁O₁.₂₂N₀.₅₂ on GaN", "family": "amorphous insulators on GaN and silicon carbide", "design": {"channel": "GaN", "host": "Hf", "guest": null, "share": 0.4, "nitrogen": 0.3}, "what": "one periodic stack of amorphous Hf₁O₁.₂₂N₀.₅₂ and GaN(0001), with two interfaces", "formula": "Ga120Hf40H18N144O53", "method": "Quenched from the melt with the learned potential PET-MAD, and partly relaxed in r²SCAN with the channel's inner planes held. The barriers use this stack's line-up, HSE06 edges for the channel, and dielectric-dependent PBE0 edges for the vibrating glass. The channel is two mirrored halves, whose backs are capped with hydrogen and face each other across a gap.", "check_against_measurements": {"summary": "Barriers for holes were compared with 18 photoemission values from three groups, mostly of simple oxides on GaN. A change of insulator within one group's values was 0.63 eV off, against 1.03 eV for predicting no change, but among the metal oxides alone it was hardly better than predicting no change. Barriers for electrons failed the same check (1.6 eV off, no better than no change), and oxynitrides, the interface's own dipole and the other properties are unchecked.", "properties": {"barrier for holes": {"bar": "missed, with an error in a change of 0.63 eV, where 0.5 was allowed and predicting no change gives 1.03", "least_change_taken_as_resolved": "0.65 eV"}}, "failed": {"barrier for electrons": "an error in a change of 1.63 eV, against a bar of 0.50 and 1.60 for predicting no change"}}, "caveats": ["The hybrid's gaps of these glasses can miss those of real films by about 2 eV either way. Silica's is 9.9 eV against a measured 8.9 (Afanas'ev and Stesmans, 2000), and MgO's barriers on GaN are 2.3 eV for holes and 0.1 for electrons, against a measured 1.2 and 2.8 (Supardan and colleagues, 2019)."], "caution": "Some of these results are doubtful; see the notes after them.", "against_photoemission": "This very pair wasn't compared. In the check's HfO₂ on GaN, the barrier for holes is 0.31 eV above the median of 2 series of measurements (whose values span 1.3 eV). Nitrogen moves the valence edge, and this design may miss by another amount.", "quench_ps": 13.8, "barriers_ev": {"electrons": 1.241, "holes": -0.087}, "r2scan_gap_at_one_k_point_ev": 1.859, "largest_force_left_ev_angstrom": 0.076, "structure_from_learned_potential": {"lattice_angstrom": [[9.567, 5.524, 0.0], [-9.567, 5.524, 0.0], [0.0, 0.0, 44.298]], "sites_fractional": [["Ga", 0.9969, 0.4916, 0.6346], ["Ga", 0.1672, 0.8276, 0.6294], ["Ga", 1.0, 0.9962, 0.6328], ["Ga", 0.1656, 0.3271, 0.6346], ["Ga", 0.3386, 0.6598, 0.6292], ["Ga", 0.3317, 0.1613, 0.6335], ["Ga", 0.5003, 0.4951, 0.6332], ["Ga", 0.6661, 0.827, 0.6337], ["Ga", 0.4983, 0.9948, 0.6338], ["Ga", 0.6655, 0.3259, 0.634], ["Ga", 0.8294, 0.657, 0.6333], ["Ga", 0.8296, 0.1598, 0.6348], ["N", 0.1658, 0.6569, 0.6187], ["N", 0.3333, 0.9968, 0.6181], ["N", 0.1644, 0.1628, 0.619], ["N", 0.3313, 0.4889, 0.6184], ["N", 0.5034, 0.8314, 0.6179], ["N", 0.5004, 0.3288, 0.6198], ["N", 0.6654, 0.6611, 0.6186], ["N", 0.8328, 0.9958, 0.6196], ["N", 0.6658, 0.1608, 0.6192], ["N", 0.8322, 0.4929, 0.6189], ["N", 0.9972, 0.8274, 0.6191], ["N", 0.9987, 0.3257, 0.6204], ["Ga", 0.1658, 0.6643, 0.5742], ["Ga", 0.3343, 0.0005, 0.5743], ["Ga", 0.1664, 0.1666, 0.5748], ["Ga", 0.3329, 0.4974, 0.5742], ["Ga", 0.5016, 0.8344, 0.5742], ["Ga", 0.5004, 0.3328, 0.5751], ["Ga", 0.6665, 0.6662, 0.5747], ["Ga", 0.8331, 0.9998, 0.5751], ["Ga", 0.6669, 0.1662, 0.575], ["Ga", 0.8331, 0.4988, 0.5749], ["Ga", 0.9989, 0.8327, 0.5745], ["Ga", 0.9998, 0.3321, 0.5755], ["N", 0.0, 0.5, 0.5603], ["N", 0.1667, 0.8333, 0.5603], ["N", 0.0, 0.0, 0.5603], ["N", 0.1667, 0.3333, 0.5603], ["N", 0.3333, 0.6667, 0.5603], ["N", 0.3333, 0.1667, 0.5603], ["N", 0.5, 0.5, 0.5603], ["N", 0.6667, 0.8333, 0.5603], ["N", 0.5, 0.0, 0.5603], ["N", 0.6667, 0.3333, 0.5603], ["N", 0.8333, 0.6667, 0.5603], ["N", 0.8333, 0.1667, 0.5603], ["Ga", 0.0, 0.5, 0.5161], ["Ga", 0.1667, 0.8333, 0.5161], ["Ga", 0.0, 0.0, 0.5161], ["Ga", 0.1667, 0.3333, 0.5161], ["Ga", 0.3333, 0.6667, 0.5161], ["Ga", 0.3333, 0.1667, 0.5161], ["Ga", 0.5, 0.5, 0.5161], ["Ga", 0.6667, 0.8333, 0.5161], ["Ga", 0.5, 0.0, 0.5161], ["Ga", 0.6667, 0.3333, 0.5161], ["Ga", 0.8333, 0.6667, 0.5161], ["Ga", 0.8333, 0.1667, 0.5161], ["N", 0.1667, 0.6667, 0.5017], ["N", 0.3333, 1.0, 0.5017], ["N", 0.1667, 0.1667, 0.5017], ["N", 0.3333, 0.5, 0.5017], ["N", 0.5, 0.8333, 0.5017], ["N", 0.5, 0.3333, 0.5017], ["N", 0.6667, 0.6667, 0.5017], ["N", 0.8333, 1.0, 0.5017], ["N", 0.6667, 0.1667, 0.5017], ["N", 0.8333, 0.5, 0.5017], ["N", 0.0, 0.8333, 0.5017], ["N", 1.0, 0.3333, 0.5017], ["Ga", 0.1667, 0.6667, 0.4575], ["Ga", 0.3333, 1.0, 0.4575], ["Ga", 0.1667, 0.1667, 0.4575], ["Ga", 0.3333, 0.5, 0.4575], ["Ga", 0.5, 0.8333, 0.4575], ["Ga", 0.5, 0.3333, 0.4575], ["Ga", 0.6667, 0.6667, 0.4575], ["Ga", 0.8333, 1.0, 0.4575], ["Ga", 0.6667, 0.1667, 0.4575], ["Ga", 0.8333, 0.5, 0.4575], ["Ga", 0.0, 0.8333, 0.4575], ["Ga", 1.0, 0.3333, 0.4575], ["N", 0.0, 0.5, 0.443], ["N", 0.1667, 0.8333, 0.443], ["N", 0.0, 0.0, 0.443], ["N", 0.1667, 0.3333, 0.443], ["N", 0.3333, 0.6667, 0.443], ["N", 0.3333, 0.1667, 0.443], ["N", 0.5, 0.5, 0.443], ["N", 0.6667, 0.8333, 0.443], ["N", 0.5, 0.0, 0.443], ["N", 0.6667, 0.3333, 0.443], ["N", 0.8333, 0.6667, 0.443], ["N", 0.8333, 0.1667, 0.443], ["Ga", 0.0, 0.5, 0.3989], ["Ga", 0.1667, 0.8333, 0.3989], ["Ga", 0.0, 0.0, 0.3989], ["Ga", 0.1667, 0.3333, 0.3989], ["Ga", 0.3333, 0.6667, 0.3989], ["Ga", 0.3333, 0.1667, 0.3989], ["Ga", 0.5, 0.5, 0.3989], ["Ga", 0.6667, 0.8333, 0.3989], ["Ga", 0.5, 0.0, 0.3989], ["Ga", 0.6667, 0.3333, 0.3989], ["Ga", 0.8333, 0.6667, 0.3989], ["Ga", 0.8333, 0.1667, 0.3989], ["N", 0.1667, 0.6667, 0.3844], ["N", 0.3333, 1.0, 0.3844], ["N", 0.1667, 0.1667, 0.3844], ["N", 0.3333, 0.5, 0.3844], ["N", 0.5, 0.8333, 0.3844], ["N", 0.5, 0.3333, 0.3844], ["N", 0.6667, 0.6667, 0.3844], ["N", 0.8333, 1.0, 0.3844], ["N", 0.6667, 0.1667, 0.3844], ["N", 0.8333, 0.5, 0.3844], ["N", 0.0, 0.8333, 0.3844], ["N", 1.0, 0.3333, 0.3844], ["H", 0.3333, 1.0, 0.3614], ["H", 0.1667, 0.1667, 0.3614], ["H", 0.3333, 0.5, 0.3614], ["H", 0.5, 0.8333, 0.3614], ["H", 0.6667, 0.6667, 0.3614], ["H", 0.6667, 0.1667, 0.3614], ["H", 0.8333, 0.5, 0.3614], ["H", 0.0, 0.8333, 0.3614], ["H", 1.0, 0.3333, 0.3614], ["Ga", 0.9967, 0.5054, 0.0], ["Ga", 0.1643, 0.8377, 0.0003], ["Ga", 0.0004, 0.0086, 0.9989], ["Ga", 0.1656, 0.3399, 0.0003], ["Ga", 0.3291, 0.6702, 0.0004], ["Ga", 0.3292, 0.1728, 0.0005], ["Ga", 0.4988, 0.5062, 0.9987], ["Ga", 0.6662, 0.8396, 0.0023], ["Ga", 0.4972, 0.0031, 0.0022], ["Ga", 0.6612, 0.3338, 0.9973], ["Ga", 0.8325, 0.6712, 0.0013], ["Ga", 0.8391, 0.1778, 0.0014], ["N", 0.1635, 0.6705, 0.0143], ["N", 0.3308, 0.0053, 0.0142], ["N", 0.1658, 0.1739, 0.015], ["N", 0.3317, 0.5049, 0.0142], ["N", 0.4964, 0.8358, 0.0152], ["N", 0.4982, 0.3387, 0.0135], ["N", 0.6662, 0.672, 0.0144], ["N", 0.8334, 0.0071, 0.0145], ["N", 0.6671, 0.1711, 0.0142], ["N", 0.8277, 0.5004, 0.014], ["N", 0.9989, 0.8392, 0.0147], ["N", 0.0017, 0.342, 0.015], ["Ga", 0.1661, 0.6669, 0.0586], ["Ga", 0.3326, 0.0007, 0.0588], ["Ga", 0.1666, 0.1675, 0.0587], ["Ga", 0.3333, 0.5004, 0.0584], ["Ga", 0.4992, 0.8332, 0.0592], ["Ga", 0.5004, 0.3344, 0.058], ["Ga", 0.6664, 0.6667, 0.0588], ["Ga", 0.8341, 0.0011, 0.0588], ["Ga", 0.6672, 0.168, 0.0586], ["Ga", 0.8323, 0.4994, 0.0583], ["Ga", 0.0, 0.8343, 0.0586], ["Ga", 0.0008, 0.3346, 0.059], ["N", 0.0, 0.5, 0.0731], ["N", 0.1667, 0.8333, 0.0731], ["N", 0.0, 0.0, 0.0731], ["N", 0.1667, 0.3333, 0.0731], ["N", 0.3333, 0.6667, 0.0731], ["N", 0.3333, 0.1667, 0.0731], ["N", 0.5, 0.5, 0.0731], ["N", 0.6667, 0.8333, 0.0731], ["N", 0.5, 0.0, 0.0731], ["N", 0.6667, 0.3333, 0.0731], ["N", 0.8333, 0.6667, 0.0731], ["N", 0.8333, 0.1667, 0.0731], ["Ga", 0.0, 0.5, 0.1173], ["Ga", 0.1667, 0.8333, 0.1173], ["Ga", 0.0, 0.0, 0.1173], ["Ga", 0.1667, 0.3333, 0.1173], ["Ga", 0.3333, 0.6667, 0.1173], ["Ga", 0.3333, 0.1667, 0.1173], ["Ga", 0.5, 0.5, 0.1173], ["Ga", 0.6667, 0.8333, 0.1173], ["Ga", 0.5, 0.0, 0.1173], ["Ga", 0.6667, 0.3333, 0.1173], ["Ga", 0.8333, 0.6667, 0.1173], ["Ga", 0.8333, 0.1667, 0.1173], ["N", 0.1667, 0.6667, 0.1317], ["N", 0.3333, 1.0, 0.1317], ["N", 0.1667, 0.1667, 0.1317], ["N", 0.3333, 0.5, 0.1317], ["N", 0.5, 0.8333, 0.1317], ["N", 0.5, 0.3333, 0.1317], ["N", 0.6667, 0.6667, 0.1317], ["N", 0.8333, 1.0, 0.1317], ["N", 0.6667, 0.1667, 0.1317], ["N", 0.8333, 0.5, 0.1317], ["N", 0.0, 0.8333, 0.1317], ["N", 1.0, 0.3333, 0.1317], ["Ga", 0.1667, 0.6667, 0.1759], ["Ga", 0.3333, 1.0, 0.1759], ["Ga", 0.1667, 0.1667, 0.1759], ["Ga", 0.3333, 0.5, 0.1759], ["Ga", 0.5, 0.8333, 0.1759], ["Ga", 0.5, 0.3333, 0.1759], ["Ga", 0.6667, 0.6667, 0.1759], ["Ga", 0.8333, 1.0, 0.1759], ["Ga", 0.6667, 0.1667, 0.1759], ["Ga", 0.8333, 0.5, 0.1759], ["Ga", 0.0, 0.8333, 0.1759], ["Ga", 1.0, 0.3333, 0.1759], ["N", 0.0, 0.5, 0.1903], ["N", 0.1667, 0.8333, 0.1903], ["N", 0.0, 0.0, 0.1903], ["N", 0.1667, 0.3333, 0.1903], ["N", 0.3333, 0.6667, 0.1903], ["N", 0.3333, 0.1667, 0.1903], ["N", 0.5, 0.5, 0.1903], ["N", 0.6667, 0.8333, 0.1903], ["N", 0.5, 0.0, 0.1903], ["N", 0.6667, 0.3333, 0.1903], ["N", 0.8333, 0.6667, 0.1903], ["N", 0.8333, 0.1667, 0.1903], ["Ga", 0.0, 0.5, 0.2345], ["Ga", 0.1667, 0.8333, 0.2345], ["Ga", 0.0, 0.0, 0.2345], ["Ga", 0.1667, 0.3333, 0.2345], ["Ga", 0.3333, 0.6667, 0.2345], ["Ga", 0.3333, 0.1667, 0.2345], ["Ga", 0.5, 0.5, 0.2345], ["Ga", 0.6667, 0.8333, 0.2345], ["Ga", 0.5, 0.0, 0.2345], ["Ga", 0.6667, 0.3333, 0.2345], ["Ga", 0.8333, 0.6667, 0.2345], ["Ga", 0.8333, 0.1667, 0.2345], ["N", 0.1667, 0.6667, 0.249], ["N", 0.3333, 1.0, 0.249], ["N", 0.1667, 0.1667, 0.249], ["N", 0.3333, 0.5, 0.249], ["N", 0.5, 0.8333, 0.249], ["N", 0.5, 0.3333, 0.249], ["N", 0.6667, 0.6667, 0.249], ["N", 0.8333, 1.0, 0.249], ["N", 0.6667, 0.1667, 0.249], ["N", 0.8333, 0.5, 0.249], ["N", 0.0, 0.8333, 0.249], ["N", 1.0, 0.3333, 0.249], ["H", 0.3333, 1.0, 0.272], ["H", 0.1667, 0.1667, 0.272], ["H", 0.3333, 0.5, 0.272], ["H", 0.5, 0.8333, 0.272], ["H", 0.6667, 0.6667, 0.272], ["H", 0.6667, 0.1667, 0.272], ["H", 0.8333, 0.5, 0.272], ["H", 0.0, 0.8333, 0.272], ["H", 1.0, 0.3333, 0.272], ["O", 0.4486, 0.9319, 0.7863], ["Hf", 0.183, 0.15, 0.7054], ["Hf", 0.5818, 0.959, 0.8708], ["Hf", 0.7505, 0.1889, 0.8153], ["Hf", 0.01, 0.8114, 0.6965], ["O", 0.6697, 0.308, 0.6763], ["O", 0.8211, 0.308, 0.7239], ["O", 0.9245, 0.6321, 0.8417], ["O", 0.7716, 0.067, 0.7843], ["O", 0.2814, 0.1813, 0.8476], ["O", 0.1715, 0.3328, 0.6794], ["Hf", 0.5146, 0.6036, 0.8106], ["O", 0.5162, 0.6327, 0.8943], ["N", 0.8756, 0.3968, 0.9022], ["Hf", 0.9758, 0.1761, 0.773], ["Hf", 0.9072, 0.0179, 0.8832], ["Hf", 0.6837, 0.0441, 0.9401], ["N", 0.4853, 0.9822, 0.6764], ["O", 0.5028, 0.1582, 0.7334], ["Hf", 0.8061, 0.8942, 0.8172], ["O", 0.551, 0.4701, 0.788], ["O", 0.4554, 0.7902, 0.8409], ["O", 0.16, 0.864, 0.7837], ["O", 0.9458, 0.3156, 0.8027], ["N", 0.7145, 0.5164, 0.8947], ["Hf", 0.6742, 0.6555, 0.7032], ["N", 0.3754, 0.4894, 0.8443], ["O", 0.3315, 0.6904, 0.9581], ["N", 0.0175, 0.0238, 0.9573], ["O", 0.3056, 0.1608, 0.6736], ["N", 0.0248, 0.2206, 0.8977], ["Hf", 0.0158, 0.3689, 0.9282], ["N", 0.157, 0.9718, 0.7273], ["Hf", 0.4993, 0.4497, 0.8805], ["O", 0.6462, 0.2902, 0.7952], ["N", 0.0922, 0.4034, 0.7551], ["O", 0.6949, 0.8209, 0.6752], ["O", 0.1929, 0.5577, 0.7095], ["O", 0.0046, 0.9929, 0.6763], ["O", 0.2828, 0.9696, 0.8333], ["Hf", 0.8067, 0.4954, 0.935], ["O", 0.8434, 0.8303, 0.9057], ["Hf", 0.6331, 0.1377, 0.7022], ["Hf", 0.8353, 0.7032, 0.8724], ["Hf", 0.9688, 0.8099, 0.7615], ["N", 0.7737, 0.0203, 0.8464], ["N", 0.7016, 0.6756, 0.8358], ["O", 0.1644, 0.5598, 0.9056], ["Hf", 0.3201, 0.991, 0.7542], ["N", 0.3299, 0.8082, 0.7368], ["N", 0.6458, 0.3257, 0.9542], ["Hf", 0.5019, 0.6983, 0.936], ["Hf", 0.1935, 0.3027, 0.8611], ["O", 0.1333, 0.6229, 0.7962], ["O", 0.2092, 0.7259, 0.8577], ["Hf", 0.3263, 0.798, 0.6909], ["N", 0.8457, 0.8182, 0.7249], ["N", 0.8273, 0.6412, 0.6763], ["O", 0.6513, 0.8607, 0.96], ["O", 0.7203, 0.9661, 0.9036], ["Hf", 0.9947, 0.8536, 0.9367], ["Hf", 0.6814, 0.3034, 0.8785], ["Hf", 0.4688, 0.1574, 0.9337], ["Hf", 0.149, 0.0631, 0.8104], ["N", 0.5798, 0.1206, 0.8469], ["N", 0.3047, 0.3514, 0.8995], ["O", 0.1494, 0.3399, 0.9578], ["O", 0.5, 0.5135, 0.6756], ["O", 0.8155, 0.139, 0.6778], ["N", 0.9953, 0.6569, 0.7283], ["O", 0.8533, 0.1988, 0.9578], ["Hf", 0.8261, 0.4791, 0.703], ["O", 0.6554, 0.9741, 0.7271], ["N", 0.3492, 0.1571, 0.7833], ["N", 0.0375, 0.736, 0.898], ["N", 0.4289, 0.8027, 0.9036], ["O", 0.6161, 0.1217, 0.906], ["O", 0.6358, 0.7908, 0.7879], ["Hf", 0.5205, 0.8289, 0.7579], ["O", 0.373, 0.6645, 0.6705], ["O", 0.3137, 0.9668, 0.9067], ["O", 0.3248, 0.1807, 0.9572], ["O", 0.1308, 0.4617, 0.8499], ["Hf", 0.244, 0.7652, 0.9247], ["N", 0.9657, 0.9745, 0.7844], ["Hf", 0.0137, 0.3397, 0.7103], ["O", 0.8474, 0.675, 0.9586], ["Hf", 0.3485, 0.5073, 0.7023], ["O", 0.3618, 0.625, 0.7865], ["O", 0.1648, 0.8067, 0.6717], ["O", 0.9823, 0.4988, 0.9577], ["Hf", 0.0093, 0.5431, 0.8685], ["O", 0.658, 0.4782, 0.7261], ["Hf", 0.7477, 0.5043, 0.8148], ["Hf", 0.4958, 0.3269, 0.7542], ["O", 0.4888, 0.2612, 0.8961], ["N", 0.1375, 0.2447, 0.8071], ["O", 0.1575, 0.8322, 0.958], ["Hf", 0.1724, 0.1987, 0.9316], ["O", 0.1092, 0.0259, 0.9028], ["N", 0.9896, 0.9357, 0.8479], ["O", 0.3446, 0.3331, 0.728], ["O", 0.4976, 0.546, 0.9587], ["Hf", 0.1696, 0.9236, 0.874], ["Hf", 0.1409, 0.6213, 0.7489], ["Hf", 0.1628, 0.447, 0.8016], ["O", 0.5734, 0.3747, 0.8444], ["Hf", 0.2889, 0.8009, 0.8149], ["O", 0.9679, 0.4567, 0.676], ["Hf", 0.4557, 0.1837, 0.8246], ["Hf", 0.8272, 0.9828, 0.7046], ["N", 0.9971, 0.1501, 0.7257], ["Hf", 0.3386, 0.6328, 0.8723], ["O", 0.8219, 0.3805, 0.8427], ["O", 0.5042, 0.6604, 0.7275], ["O", 0.5026, 0.0147, 0.9596], ["O", 0.8422, 0.639, 0.7826]]}, "structure_after_r2scan": {"lattice_angstrom": [[9.567, 5.524, 0.0], [-9.567, 5.524, 0.0], [0.0, 0.0, 44.298]], "sites_fractional": [["Ga", 0.9978, 0.4907, 0.6346], ["Ga", 0.1689, 0.8276, 0.6293], ["Ga", 0.0014, 0.996, 0.6331], ["Ga", 0.167, 0.3267, 0.6347], ["Ga", 0.3399, 0.6591, 0.6293], ["Ga", 0.3331, 0.1612, 0.6336], ["Ga", 0.5013, 0.4948, 0.6335], ["Ga", 0.6672, 0.8262, 0.634], ["Ga", 0.4997, 0.9942, 0.6341], ["Ga", 0.6668, 0.3252, 0.6343], ["Ga", 0.8304, 0.6563, 0.6337], ["Ga", 0.8309, 0.159, 0.6349], ["N", 0.1671, 0.6564, 0.6186], ["N", 0.3348, 0.9967, 0.618], ["N", 0.1657, 0.1626, 0.6189], ["N", 0.3325, 0.4883, 0.6183], ["N", 0.5048, 0.8307, 0.6179], ["N", 0.5019, 0.3286, 0.6198], ["N", 0.6665, 0.6606, 0.6187], ["N", 0.834, 0.995, 0.6196], ["N", 0.6671, 0.1604, 0.6192], ["N", 0.8332, 0.4919, 0.6189], ["N", 0.9988, 0.8274, 0.6191], ["N", 0.9999, 0.325, 0.6202], ["Ga", 0.1659, 0.6642, 0.5744], ["Ga", 0.3346, 0.0007, 0.5744], ["Ga", 0.1665, 0.1666, 0.575], ["Ga", 0.333, 0.4972, 0.5744], ["Ga", 0.5019, 0.8345, 0.5744], ["Ga", 0.5008, 0.333, 0.5754], ["Ga", 0.6666, 0.6662, 0.5749], ["Ga", 0.8332, 0.9997, 0.5753], ["Ga", 0.6669, 0.166, 0.5752], ["Ga", 0.8331, 0.4987, 0.5751], ["Ga", 0.9989, 0.8327, 0.5747], ["Ga", 0.9999, 0.3319, 0.5756], ["N", 0.0, 0.5, 0.5603], ["N", 0.1667, 0.8333, 0.5603], ["N", 0.0, 0.0, 0.5603], ["N", 0.1667, 0.3333, 0.5603], ["N", 0.3333, 0.6667, 0.5603], ["N", 0.3333, 0.1667, 0.5603], ["N", 0.5, 0.5, 0.5603], ["N", 0.6667, 0.8333, 0.5603], ["N", 0.5, 0.0, 0.5603], ["N", 0.6667, 0.3333, 0.5603], ["N", 0.8333, 0.6667, 0.5603], ["N", 0.8333, 0.1667, 0.5603], ["Ga", 0.0, 0.5, 0.5161], ["Ga", 0.1667, 0.8333, 0.5161], ["Ga", 0.0, 0.0, 0.5161], ["Ga", 0.1667, 0.3333, 0.5161], ["Ga", 0.3333, 0.6667, 0.5161], ["Ga", 0.3333, 0.1667, 0.5161], ["Ga", 0.5, 0.5, 0.5161], ["Ga", 0.6667, 0.8333, 0.5161], ["Ga", 0.5, 0.0, 0.5161], ["Ga", 0.6667, 0.3333, 0.5161], ["Ga", 0.8333, 0.6667, 0.5161], ["Ga", 0.8333, 0.1667, 0.5161], ["N", 0.1667, 0.6667, 0.5017], ["N", 0.3333, 1.0, 0.5017], ["N", 0.1667, 0.1667, 0.5017], ["N", 0.3333, 0.5, 0.5017], ["N", 0.5, 0.8333, 0.5017], ["N", 0.5, 0.3333, 0.5017], ["N", 0.6667, 0.6667, 0.5017], ["N", 0.8333, 1.0, 0.5017], ["N", 0.6667, 0.1667, 0.5017], ["N", 0.8333, 0.5, 0.5017], ["N", 0.0, 0.8333, 0.5017], ["N", 1.0, 0.3333, 0.5017], ["Ga", 0.1667, 0.6667, 0.4575], ["Ga", 0.3333, 1.0, 0.4575], ["Ga", 0.1667, 0.1667, 0.4575], ["Ga", 0.3333, 0.5, 0.4575], ["Ga", 0.5, 0.8333, 0.4575], ["Ga", 0.5, 0.3333, 0.4575], ["Ga", 0.6667, 0.6667, 0.4575], ["Ga", 0.8333, 1.0, 0.4575], ["Ga", 0.6667, 0.1667, 0.4575], ["Ga", 0.8333, 0.5, 0.4575], ["Ga", 0.0, 0.8333, 0.4575], ["Ga", 1.0, 0.3333, 0.4575], ["N", 0.0, 0.5, 0.443], ["N", 0.1667, 0.8333, 0.443], ["N", 0.0, 0.0, 0.443], ["N", 0.1667, 0.3333, 0.443], ["N", 0.3333, 0.6667, 0.443], ["N", 0.3333, 0.1667, 0.443], ["N", 0.5, 0.5, 0.443], ["N", 0.6667, 0.8333, 0.443], ["N", 0.5, 0.0, 0.443], ["N", 0.6667, 0.3333, 0.443], ["N", 0.8333, 0.6667, 0.443], ["N", 0.8333, 0.1667, 0.443], ["Ga", 0.0, 0.5, 0.3989], ["Ga", 0.1667, 0.8333, 0.3989], ["Ga", 0.0, 0.0, 0.3989], ["Ga", 0.1667, 0.3333, 0.3989], ["Ga", 0.3333, 0.6667, 0.3989], ["Ga", 0.3333, 0.1667, 0.3989], ["Ga", 0.5, 0.5, 0.3989], ["Ga", 0.6667, 0.8333, 0.3989], ["Ga", 0.5, 0.0, 0.3989], ["Ga", 0.6667, 0.3333, 0.3989], ["Ga", 0.8333, 0.6667, 0.3989], ["Ga", 0.8333, 0.1667, 0.3989], ["N", 0.1667, 0.6667, 0.3844], ["N", 0.3333, 1.0, 0.3844], ["N", 0.1667, 0.1667, 0.3844], ["N", 0.3333, 0.5, 0.3844], ["N", 0.5, 0.8333, 0.3844], ["N", 0.5, 0.3333, 0.3844], ["N", 0.6667, 0.6667, 0.3844], ["N", 0.8333, 1.0, 0.3844], ["N", 0.6667, 0.1667, 0.3844], ["N", 0.8333, 0.5, 0.3844], ["N", 0.0, 0.8333, 0.3844], ["N", 1.0, 0.3333, 0.3844], ["H", 0.3333, 1.0, 0.3614], ["H", 0.1667, 0.1667, 0.3614], ["H", 0.3333, 0.5, 0.3614], ["H", 0.5, 0.8333, 0.3614], ["H", 0.6667, 0.6667, 0.3614], ["H", 0.6667, 0.1667, 0.3614], ["H", 0.8333, 0.5, 0.3614], ["H", 0.0, 0.8333, 0.3614], ["H", 1.0, 0.3333, 0.3614], ["Ga", 0.9983, 0.5065, 0.9998], ["Ga", 0.1656, 0.8385, 0.0001], ["Ga", 0.0013, 0.0095, 0.9987], ["Ga", 0.1669, 0.3409, 0.0002], ["Ga", 0.3302, 0.6713, 0.9999], ["Ga", 0.3308, 0.1741, 0.0001], ["Ga", 0.4997, 0.5079, 0.9988], ["Ga", 0.6671, 0.8407, 0.0022], ["Ga", 0.4987, 0.0043, 0.0019], ["Ga", 0.6623, 0.3353, 0.997], ["Ga", 0.834, 0.6726, 0.0011], ["Ga", 0.84, 0.179, 0.0013], ["N", 0.1649, 0.6716, 0.0144], ["N", 0.3322, 0.0065, 0.0141], ["N", 0.1674, 0.1751, 0.0149], ["N", 0.3325, 0.5063, 0.0143], ["N", 0.4971, 0.8367, 0.0152], ["N", 0.4991, 0.3401, 0.0136], ["N", 0.668, 0.6736, 0.0145], ["N", 0.8344, 0.0084, 0.0146], ["N", 0.6682, 0.1723, 0.0143], ["N", 0.8295, 0.5021, 0.014], ["N", 0.0005, 0.8401, 0.0147], ["N", 0.0029, 0.3431, 0.015], ["Ga", 0.1664, 0.6671, 0.0584], ["Ga", 0.3327, 0.0009, 0.0585], ["Ga", 0.1668, 0.1677, 0.0585], ["Ga", 0.3333, 0.5006, 0.0582], ["Ga", 0.4991, 0.8333, 0.059], ["Ga", 0.5003, 0.3345, 0.0578], ["Ga", 0.6667, 0.667, 0.0586], ["Ga", 0.8342, 0.0013, 0.0586], ["Ga", 0.6673, 0.1681, 0.0584], ["Ga", 0.8323, 0.4996, 0.0581], ["Ga", 0.0001, 0.8344, 0.0584], ["Ga", 0.0009, 0.3348, 0.0589], ["N", 0.0, 0.5, 0.0731], ["N", 0.1667, 0.8333, 0.0731], ["N", 0.0, 0.0, 0.0731], ["N", 0.1667, 0.3333, 0.0731], ["N", 0.3333, 0.6667, 0.0731], ["N", 0.3333, 0.1667, 0.0731], ["N", 0.5, 0.5, 0.0731], ["N", 0.6667, 0.8333, 0.0731], ["N", 0.5, 0.0, 0.0731], ["N", 0.6667, 0.3333, 0.0731], ["N", 0.8333, 0.6667, 0.0731], ["N", 0.8333, 0.1667, 0.0731], ["Ga", 0.0, 0.5, 0.1173], ["Ga", 0.1667, 0.8333, 0.1173], ["Ga", 0.0, 0.0, 0.1173], ["Ga", 0.1667, 0.3333, 0.1173], ["Ga", 0.3333, 0.6667, 0.1173], ["Ga", 0.3333, 0.1667, 0.1173], ["Ga", 0.5, 0.5, 0.1173], ["Ga", 0.6667, 0.8333, 0.1173], ["Ga", 0.5, 0.0, 0.1173], ["Ga", 0.6667, 0.3333, 0.1173], ["Ga", 0.8333, 0.6667, 0.1173], ["Ga", 0.8333, 0.1667, 0.1173], ["N", 0.1667, 0.6667, 0.1317], ["N", 0.3333, 1.0, 0.1317], ["N", 0.1667, 0.1667, 0.1317], ["N", 0.3333, 0.5, 0.1317], ["N", 0.5, 0.8333, 0.1317], ["N", 0.5, 0.3333, 0.1317], ["N", 0.6667, 0.6667, 0.1317], ["N", 0.8333, 1.0, 0.1317], ["N", 0.6667, 0.1667, 0.1317], ["N", 0.8333, 0.5, 0.1317], ["N", 0.0, 0.8333, 0.1317], ["N", 1.0, 0.3333, 0.1317], ["Ga", 0.1667, 0.6667, 0.1759], ["Ga", 0.3333, 1.0, 0.1759], ["Ga", 0.1667, 0.1667, 0.1759], ["Ga", 0.3333, 0.5, 0.1759], ["Ga", 0.5, 0.8333, 0.1759], ["Ga", 0.5, 0.3333, 0.1759], ["Ga", 0.6667, 0.6667, 0.1759], ["Ga", 0.8333, 1.0, 0.1759], ["Ga", 0.6667, 0.1667, 0.1759], ["Ga", 0.8333, 0.5, 0.1759], ["Ga", 0.0, 0.8333, 0.1759], ["Ga", 1.0, 0.3333, 0.1759], ["N", 0.0, 0.5, 0.1903], ["N", 0.1667, 0.8333, 0.1903], ["N", 0.0, 0.0, 0.1903], ["N", 0.1667, 0.3333, 0.1903], ["N", 0.3333, 0.6667, 0.1903], ["N", 0.3333, 0.1667, 0.1903], ["N", 0.5, 0.5, 0.1903], ["N", 0.6667, 0.8333, 0.1903], ["N", 0.5, 0.0, 0.1903], ["N", 0.6667, 0.3333, 0.1903], ["N", 0.8333, 0.6667, 0.1903], ["N", 0.8333, 0.1667, 0.1903], ["Ga", 0.0, 0.5, 0.2345], ["Ga", 0.1667, 0.8333, 0.2345], ["Ga", 0.0, 0.0, 0.2345], ["Ga", 0.1667, 0.3333, 0.2345], ["Ga", 0.3333, 0.6667, 0.2345], ["Ga", 0.3333, 0.1667, 0.2345], ["Ga", 0.5, 0.5, 0.2345], ["Ga", 0.6667, 0.8333, 0.2345], ["Ga", 0.5, 0.0, 0.2345], ["Ga", 0.6667, 0.3333, 0.2345], ["Ga", 0.8333, 0.6667, 0.2345], ["Ga", 0.8333, 0.1667, 0.2345], ["N", 0.1667, 0.6667, 0.249], ["N", 0.3333, 1.0, 0.249], ["N", 0.1667, 0.1667, 0.249], ["N", 0.3333, 0.5, 0.249], ["N", 0.5, 0.8333, 0.249], ["N", 0.5, 0.3333, 0.249], ["N", 0.6667, 0.6667, 0.249], ["N", 0.8333, 1.0, 0.249], ["N", 0.6667, 0.1667, 0.249], ["N", 0.8333, 0.5, 0.249], ["N", 0.0, 0.8333, 0.249], ["N", 1.0, 0.3333, 0.249], ["H", 0.3333, 1.0, 0.272], ["H", 0.1667, 0.1667, 0.272], ["H", 0.3333, 0.5, 0.272], ["H", 0.5, 0.8333, 0.272], ["H", 0.6667, 0.6667, 0.272], ["H", 0.6667, 0.1667, 0.272], ["H", 0.8333, 0.5, 0.272], ["H", 0.0, 0.8333, 0.272], ["H", 1.0, 0.3333, 0.272], ["O", 0.4536, 0.9298, 0.7859], ["Hf", 0.1861, 0.149, 0.7055], ["Hf", 0.5853, 0.9601, 0.8707], ["Hf", 0.7571, 0.1873, 0.8156], ["Hf", 0.0139, 0.8099, 0.6963], ["O", 0.6719, 0.3047, 0.6761], ["O", 0.8252, 0.3075, 0.7238], ["O", 0.9275, 0.6292, 0.8414], ["O", 0.7783, 0.0595, 0.786], ["O", 0.2849, 0.179, 0.8477], ["O", 0.1743, 0.3322, 0.6788], ["Hf", 0.5203, 0.6013, 0.8106], ["O", 0.518, 0.6321, 0.8947], ["N", 0.879, 0.3978, 0.9023], ["Hf", 0.9811, 0.1745, 0.7729], ["Hf", 0.9089, 0.0181, 0.8836], ["Hf", 0.6885, 0.0477, 0.9399], ["N", 0.4887, 0.9794, 0.6764], ["O", 0.507, 0.1572, 0.7333], ["Hf", 0.8089, 0.8973, 0.8166], ["O", 0.5555, 0.467, 0.788], ["O", 0.4619, 0.7917, 0.8409], ["O", 0.1646, 0.8603, 0.7827], ["O", 0.9506, 0.3131, 0.8014], ["N", 0.7207, 0.518, 0.8945], ["Hf", 0.6769, 0.6545, 0.7034], ["N", 0.3807, 0.488, 0.8445], ["O", 0.3322, 0.6907, 0.9579], ["N", 0.0187, 0.0243, 0.9573], ["O", 0.3089, 0.1598, 0.6736], ["N", 0.0287, 0.2213, 0.8985], ["Hf", 0.0206, 0.3732, 0.9279], ["N", 0.1607, 0.9699, 0.7267], ["Hf", 0.5044, 0.4522, 0.8802], ["O", 0.6518, 0.2883, 0.7953], ["N", 0.1022, 0.4046, 0.754], ["O", 0.6981, 0.8197, 0.6752], ["O", 0.1972, 0.56, 0.7088], ["O", 0.0076, 0.9921, 0.6762], ["O", 0.2855, 0.9688, 0.8328], ["Hf", 0.8091, 0.4972, 0.935], ["O", 0.8467, 0.829, 0.9055], ["Hf", 0.6361, 0.1349, 0.7025], ["Hf", 0.8418, 0.7044, 0.8716], ["Hf", 0.9713, 0.8086, 0.7616], ["N", 0.7784, 0.0231, 0.847], ["N", 0.7063, 0.6767, 0.8357], ["O", 0.1669, 0.5596, 0.9048], ["Hf", 0.3247, 0.9894, 0.7535], ["N", 0.3349, 0.8073, 0.7363], ["N", 0.6484, 0.3285, 0.9542], ["Hf", 0.5044, 0.7018, 0.9358], ["Hf", 0.1977, 0.3021, 0.8609], ["O", 0.1384, 0.621, 0.7953], ["O", 0.2117, 0.7195, 0.8559], ["Hf", 0.3278, 0.7948, 0.6906], ["N", 0.848, 0.8169, 0.7248], ["N", 0.83, 0.6395, 0.6763], ["O", 0.6529, 0.8643, 0.9603], ["O", 0.7221, 0.9643, 0.9041], ["Hf", 0.9976, 0.8553, 0.9364], ["Hf", 0.686, 0.3042, 0.8784], ["Hf", 0.4701, 0.1573, 0.9331], ["Hf", 0.1553, 0.0637, 0.8099], ["N", 0.5837, 0.1205, 0.8469], ["N", 0.3088, 0.3486, 0.8991], ["O", 0.1528, 0.3422, 0.958], ["O", 0.5012, 0.5119, 0.6755], ["O", 0.8182, 0.1372, 0.6775], ["N", 0.9992, 0.6554, 0.7273], ["O", 0.8557, 0.2016, 0.9582], ["Hf", 0.8273, 0.477, 0.7032], ["O", 0.661, 0.9752, 0.7275], ["N", 0.3541, 0.155, 0.7828], ["N", 0.0472, 0.741, 0.8978], ["N", 0.4285, 0.8024, 0.9033], ["O", 0.6206, 0.1239, 0.9061], ["O", 0.6411, 0.7874, 0.7874], ["Hf", 0.5244, 0.8259, 0.7581], ["O", 0.3768, 0.6635, 0.6701], ["O", 0.3176, 0.9705, 0.9069], ["O", 0.3283, 0.1816, 0.9573], ["O", 0.1335, 0.4564, 0.8492], ["Hf", 0.2437, 0.7657, 0.9242], ["N", 0.9717, 0.9737, 0.7844], ["Hf", 0.0179, 0.34, 0.7101], ["O", 0.8509, 0.6769, 0.9588], ["Hf", 0.3503, 0.5049, 0.7026], ["O", 0.3682, 0.6249, 0.7862], ["O", 0.1681, 0.8064, 0.6712], ["O", 0.9864, 0.5023, 0.9579], ["Hf", 0.0135, 0.5386, 0.8675], ["O", 0.6603, 0.477, 0.7257], ["Hf", 0.7535, 0.5013, 0.8144], ["Hf", 0.4981, 0.3245, 0.754], ["O", 0.4964, 0.2654, 0.8963], ["N", 0.1456, 0.2453, 0.806], ["O", 0.1594, 0.8333, 0.9582], ["Hf", 0.1751, 0.2017, 0.9315], ["O", 0.112, 0.028, 0.9033], ["N", 0.9924, 0.9362, 0.8482], ["O", 0.3472, 0.3316, 0.7279], ["O", 0.5004, 0.5514, 0.9592], ["Hf", 0.1746, 0.9304, 0.8738], ["Hf", 0.1456, 0.6219, 0.7485], ["Hf", 0.1698, 0.4467, 0.8007], ["O", 0.5796, 0.3753, 0.8442], ["Hf", 0.2912, 0.8005, 0.8144], ["O", 0.9692, 0.4547, 0.6756], ["Hf", 0.4618, 0.1844, 0.8243], ["Hf", 0.8308, 0.982, 0.7047], ["N", 0.0015, 0.1506, 0.7253], ["Hf", 0.3433, 0.6348, 0.8717], ["O", 0.8285, 0.378, 0.8427], ["O", 0.5063, 0.6584, 0.7273], ["O", 0.5068, 0.0182, 0.9596], ["O", 0.8483, 0.635, 0.782]]}, "definitions": "The barrier for holes is the channel's valence edge less the insulator's, and that for electrons is the insulator's conduction edge less the channel's. By our own rule, the glass's valence edge passes over one filled level for every 20 anions, which in oxides usually puts it 0.2 to 0.7 eV under the highest, and with nitrogen can put it further. Its conduction edge passes over up to as many empty levels that are spread over fewer than ten atoms.", "notes_on_the_results": {"known_limit": "Against 12 measured cases on GaN and SiC, ten of this method's conduction edges were within about 0.8 eV, as often high as low. MgO's was about 3 eV too low, and that of an oxide of Al and Ti 1.5 eV too high. So a change in the barrier for electrons between insulators was no better than predicting none. "}, "run_times": ["r²SCAN and HSE06 on the channel's crystal (4 atoms): 11 s on 16 vCPUs (Intel Xeon).", "melt, quench and vibrations of the glass with PET-MAD, 6 runs (104 atoms): 945 to 2,884 s each on 4 vCPUs (AMD EPYC, Intel Xeon).", "r²SCAN relaxation of the glass in the DFT code, 6 runs (104 atoms): 218 to 362 s each on 16 vCPUs (AMD EPYC, Intel Xeon).", "levels of the glass in the DFT code, once with HSE06 and twice with dielectric-dependent PBE0, 6 runs (104 atoms): 527 to 971 s each on 16 vCPUs (AMD EPYC, Intel Xeon).", "melt and quench of the insulator on the channel with PET-MAD, 10 runs (285 atoms): 756 to 2,100 s each on 16 vCPUs (AMD EPYC, Intel Xeon).", "r²SCAN relaxation of the stack in the DFT code, 10 runs (375 atoms): 430 to 848 s each on 16 vCPUs (AMD EPYC, Intel Xeon)."]}